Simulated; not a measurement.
{"formula": "NaSr2TcH6", "space_group": "Fm-3m", "property": "electric field gradients and quadrupole couplings", "method": {"name": "r²SCAN", "program": "dft", "known_error": "In our tests on 74 crystals, 83 quadrupole couplings of various elements lay typically 10% from the measured ones, and within 25% four times in five, though small ones can be far off."}, "notes": ["The gradients are for atoms at rest. Vzz is the tensor's principal value of largest size. A coupling is the size of eQVzz/h, for the isotope's tabulated quadrupole moment Q (Stone, IAEA, INDC(NDS)-0833, 2021).", "Our tests had no ²H.", "The remaining notes are on the crystal's structure and ground state.", "The gap in r²SCAN is typically 20 to 30% too narrow, by our tests."], "structure": {"cell": {"a": 7.836}, "sites": [["Na", "4a", 0, 0, 0], ["Sr", "8c", 0.25, 0.25, 0.25], ["Tc", "4b", 0.5, 0.5, 0.5], ["H", "24e", 0.2718, 0, 0]], "relaxed_in": "r²SCAN", "starting_structure": "a calculated one from the Open Quantum Materials Database"}, "values": {"sites": {"Na": {"Vzz_1e21_V_per_m2": 0.0}, "Sr": {"Vzz_1e21_V_per_m2": 0.0}, "Tc": {"Vzz_1e21_V_per_m2": 0.0}, "H": {"Vzz_1e21_V_per_m2": 1.0, "asymmetry": 0.0, "Vzz_axis": "along ⟨100⟩ (towards a neighbouring Tc)", "isotope": "2H", "quadrupole_coupling_size_MHz": 0.069, "highest_NQR_line_MHz": 0.052}}}, "ground_state": {"method": "r²SCAN", "program": "dft", "energy_above_hull_meV_per_atom": 0, "magnetic_order": "none"}, "notes_on_the_results": {"notes": ["Among the atoms of H, Vzz lies along 3 different directions."]}, "run_times": {"this_property": ["r²SCAN single point with electric field gradients (10 atoms, 7×7×7 k-mesh): 6 s on 4 vCPUs (Intel Xeon)."]}}